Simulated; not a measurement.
{"formula": "Ba5V5O14", "space_group": "C2/m", "property": "thermal expansion", "method": {"name": "harmonic phonons by finite displacements in r²SCAN+U", "program": "Our DFT code for the forces and phonopy 4.13 for the interpolation, with our own scripts for the force constants and sums", "known_error": "In our tests of r²SCAN, 11 of 136 crystals with a measured structure had an imaginary mode, and in 7 crystals whose lowest mode was at 20i to 73i cm⁻¹, VASP's lay within 9 cm⁻¹ of it."}, "notes": ["Wavevectors q are in the reciprocal axes of the conventional cell.", "The remaining notes are on the crystal's structure and ground state.", "In our tests on oxides, the gap in r²SCAN with a U missed measured ones by 0.5 eV on average, and was about as often too wide as too narrow.", "r²SCAN+U can choose the wrong magnetic order, or give one to a crystal that really has none.", "With a U, an order of the d orbitals can distort a crystal far more than it really does."], "caution": "Some of these results are doubtful; see the notes after them.", "values": {"mean_linear_expansion_at_300_K_1e-6_per_K": null}, "structure": {"cell": {"a": 10.06, "b": 5.773, "c": 12.056, "beta": 90.17}, "sites": [["Ba", "2a", 0, 0, 0], ["Ba", "4i", 0.3331, 0, 0.5701], ["Ba", "4i", 0.3337, 0, 0.2395], ["V", "2c", 0, 0, 0.5], ["V", "4i", 0.0019, 0, 0.2873], ["V", "4i", 0.3324, 0, 0.8689], ["O", "4i", 0.1545, 0, 0.3963], ["O", "4i", 0.1696, 0, 0.816], ["O", "4i", 0.3332, 0, 0.0091], ["O", "8j", 0.0761, 0.2268, 0.6016], ["O", "8j", 0.0861, 0.2554, 0.1839]], "relaxed_in": "r²SCAN+U (U = 1 eV on V)", "starting_structure": "a calculated one from the Materials Project"}, "ground_state": {"method": "r²SCAN+U", "program": "our DFT code", "energy_above_hull_meV_per_atom": 3, "magnetic_order": "ferromagnetic", "kind_of_order_is_decided_in_this_method": false}, "notes_on_the_results": {"notes": ["No expansion was calculated, since the quasi-harmonic approximation needs every phonon to be real.", "There are imaginary modes at 4 of the 6 wavevectors that were calculated. The lowest calculated mode is 44i cm⁻¹ at the zone-boundary point q = (1, 0, 0). It has 54% of its kinetic energy on O, 36% on Ba and 10% on V. O moves furthest. So the crystal would distort at 0 K, unless zero-point motion prevents it. Heat can make such a structure stable, which harmonic phonons can't show.", "Its d or f orbitals are ordered, and how its modes split depends on which of their states the search found.", "The remaining notes are on the crystal's structure and ground state.", "The crystal's structure is within 0.1 Å of space group P-3m1.", "The crystal's relaxation began in space group P-3m1 with 24 atoms in the primitive cell, and didn't keep that symmetry.", "The lowest calculated mixture of competing phases rests on the fitted energy of V, with which that metal's compounds are usually off by 0.1 eV for each of its atoms, and seldom by over 0.3. Alloys and other metal-rich compounds of V are left out in r²SCAN+U, and one of them might lower the mixture.", "The magnetic order is undecided, since the lowest states are too close to rank with confidence."]}, "run_times": {"this_property": ["Our DFT code, r²SCAN+U single point, 193 runs (spin-polarised): from 51 s (24 atoms, 192 k-points) to 15 min (48 atoms, 96 k-points) on 16 vCPUs, summing to 16 h.", "Our DFT code, PBEsol+U single point, 8 runs (24 atoms, spin-polarised): from 11 s (16 k-points, light settings) to 44 s (30 k-points) on 4 vCPUs (AMD EPYC), summing to 2.8 min.", "Our DFT code, PBEsol+U single point (24 atoms, 128 k-points, spin-polarised): 21 s on 16 vCPUs (AMD EPYC).", "Our DFT code, PBEsol+U search for the lowest filling of the orbitals, 2 runs (24 atoms, 9 k-points, spin-polarised, light settings): 13 s to 2.6 min each on 4 vCPUs (AMD EPYC).", "Our DFT code, PBEsol+U relaxation, 2 runs (24 atoms, spin-polarised): 19 s (120 k-points, 2 steps) and 27 s (50 k-points, 8 steps) on 16 vCPUs (AMD EPYC).", "Our DFT code, PBEsol+U single point with band energies, 2 runs (24 atoms, 120 k-points, spin-polarised): 29 s (bands at 37 k-points) and 50 s (bands at 125 k-points) on 16 vCPUs (AMD EPYC).", "Our DFT code, PBEsol+U DFPT permittivity and Born charges with their ground state (24 atoms, 120 k-points, 240-point k-mesh for the field's response in a reduced basis, spin-polarised): 13 min on 32 vCPUs (AMD EPYC).", "phonopy, phonon spectrum and thermal properties from given force constants (24 atoms): 10 s on 4 vCPUs (AMD EPYC).", "phonopy, phonon density of states from given force constants (24 atoms): 4 s on 4 vCPUs (AMD EPYC).", "Together these used 260 vCPU-hours."]}}